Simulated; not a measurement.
{"formula": "Pd4Cu3Au", "space_group": "Pmma", "property": "Mössbauer parameters", "of": {"nucleus": "197Au"}, "method": {"name": "r²SCAN", "program": "dft", "known_error": "Those of linear gold(I) were 11 to 38% too small, and those of square-planar gold(III) up to 1.9 mm/s off, most of all where the measured one is near zero."}, "notes": ["Spin–orbit coupling is left out, which can move the gradients at and beside Au. In our tests it moved some heavy elements' by next to nothing, and Bi's in Bi₂Se₃ by over half."], "values": {"sites": {"Au": {"isomer_shift_mm_per_s": null, "quadrupole_splitting_mm_per_s": -0.24, "Vzz_1e21_V_per_m2": -2.05, "asymmetry": 0.75, "Vzz_axis": "at 44° to its shortest bond (to Pd)"}}}, "structure": {"cell": {"a": 8.825, "b": 5.609, "c": 4.56}, "sites": [["Pd", "4g", 0, 0.2405, 0], ["Pd", "4k", 0.25, 0.2421, 0.3682], ["Cu", "2c", 0, 0, 0.5], ["Cu", "2e", 0.25, 0, 0.8627], ["Cu", "2f", 0.25, 0.5, 0.869], ["Au", "2d", 0, 0.5, 0.5]], "relaxed_in": "r²SCAN", "starting_structure": "a calculated one from the Alexandria database"}, "ground_state": {"method": "r²SCAN", "program": "dft", "energy_above_hull_meV_per_atom": 36, "magnetic_order": "none"}, "notes_on_the_results": {"notes": ["The parameters are for atoms at rest. Velocities are for the γ ray of 77.3 keV. The splitting has the sign of eQVzz, for the ground level's tabulated quadrupole moment Q of +547 mb (Stone, IAEA, INDC(NDS)-0833, 2021).", "At Au the isomer shift comes out as +1.85 mm/s.", "At Au, a coarser mesh of k-points changes the quadrupole splitting by 0.03 mm/s.", "By Löwdin's projections in the DFT code, Au's d orbitals hold 9.71 electrons, and dxy + dx²−y² − (dxz + dyz)/2 − dz² is 0.00, with z along the axis of Vzz. These counts move charge from anions to cations, so they compare only between sites with like neighbours, and to about 0.03 electron. A positive imbalance makes Vzz more positive, but uneven p orbitals, which aren't counted, often outweigh it.", "The isomer shift is against a source in Pt, from the density at the nucleus by a straight line that is fitted to the measured shifts of 12 sites. It misses those by nearly a fifth of their range, so the shift isn't given as a value."]}, "run_times": {"this_property": ["r²SCAN single point with electric field gradients (16 atoms, 800 k-points): 5.0 min on 4 vCPUs (Intel Xeon).", "r²SCAN single point with electric field gradients on a coarser k-mesh as a check (16 atoms, 384 k-points): 32 s on 4 vCPUs (AMD EPYC).", "r²SCAN single point (16 atoms, 384 k-points): 52 s on 16 vCPUs (Intel Xeon).", "Together these used 36 vCPU-minutes."]}}